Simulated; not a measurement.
{"formula": "WSiO5", "space_group": "C2/c", "property": "infrared spectrum", "method": {"name": "r²SCAN, from the harmonic vibrations at Γ and the Born charges", "program": "dft", "known_error": "In our tests of r²SCAN on 200 measured infrared and Raman lines of 41 crystals, half of the frequencies were within 1.6% and nine in ten within 7%, soft ones worst, but no intensity was compared with a measurement."}, "notes": ["By symmetry, the optical modes are 8Ag + 10Bg, seen in Raman spectra alone; and 10Au + 11Bu, seen in infrared spectra alone.", "Only a few kinds of bond are examined in naming a mode's motion, so it may also stretch others.", "The lines are at their harmonic, transverse frequencies, and a negative one is imaginary. Stability away from Γ wasn't calculated. Intensities are areas, averaged over directions and for a mole of the formula as it's written. A relative one has the largest as 100, and is null where symmetry forbids the line. Brackets give the direction of the field that is absorbed. Only the main shares of the kinetic energy are given.", "The values leave out spin–orbit coupling.", "The remaining notes are on the crystal's structure and ground state.", "The gap in r²SCAN is typically 20 to 30% too narrow, by our tests."], "caution": "Some of these results are doubtful; see the notes after them.", "values": {"infrared_active_lines": 21, "strongest_line_cm-1": null, "as_calculated_for_the_unstable_structure": {"strongest_line_cm-1": 918, "its_intensity_km_per_mol": 2763, "total_intensity_km_per_mol": 13887, "highest_polar_longitudinal_frequency_cm-1": 1150, "lines": [{"frequency_cm-1": -205, "symmetry": "Bu (⊥ b)", "relative_intensity": 99, "raman_active": false, "kinetic_energy": "O 51%, W 40%", "motion": "stretches W–O"}, {"frequency_cm-1": 88, "symmetry": "Bg", "relative_intensity": null, "raman_active": true, "kinetic_energy": "O 88%", "motion": "turns SiO₄ groups"}, {"frequency_cm-1": 134, "symmetry": "Bu (⊥ b)", "relative_intensity": 9, "raman_active": false, "kinetic_energy": "W 76%, O 22%"}, {"frequency_cm-1": 149, "symmetry": "Au (∥ b)", "relative_intensity": 2, "raman_active": false, "kinetic_energy": "W 73%, O 25%"}, {"frequency_cm-1": 151, "symmetry": "Bg", "relative_intensity": null, "raman_active": true, "kinetic_energy": "O 90%", "motion": "shifts SiO₄ groups"}, {"frequency_cm-1": 186, "symmetry": "Ag", "relative_intensity": null, "raman_active": true, "kinetic_energy": "O 95%", "motion": "turns SiO₄ groups"}, {"frequency_cm-1": 212, "symmetry": "Au (∥ b)", "relative_intensity": 0, "raman_active": false, "kinetic_energy": "W 52%, O 46%"}, {"frequency_cm-1": 244, "symmetry": "Bu (⊥ b)", "relative_intensity": 2, "raman_active": false, "kinetic_energy": "O 83%"}, {"frequency_cm-1": 258, "symmetry": "Au (∥ b)", "relative_intensity": 4, "raman_active": false, "kinetic_energy": "O 78%, W 15%", "motion": "turns SiO₄ groups"}, {"frequency_cm-1": 261, "symmetry": "Bg", "relative_intensity": null, "raman_active": true, "kinetic_energy": "O 78%, Si 22%"}, {"frequency_cm-1": 270, "symmetry": "Bu (⊥ b)", "relative_intensity": 12, "raman_active": false, "kinetic_energy": "O 86%", "motion": "turns SiO₄ groups"}, {"frequency_cm-1": 308, "symmetry": "Ag", "relative_intensity": null, "raman_active": true, "kinetic_energy": "O 83%, Si 17%"}, {"frequency_cm-1": 314, "symmetry": "Bu (⊥ b)", "relative_intensity": 43, "raman_active": false, "kinetic_energy": "O 79%, W 18%"}, {"frequency_cm-1": 332, "symmetry": "Au (∥ b)", "relative_intensity": 2, "raman_active": false, "kinetic_energy": "O 64%, W 26%"}, {"frequency_cm-1": 354, "symmetry": "Ag", "relative_intensity": null, "raman_active": true, "kinetic_energy": "O 100%"}, {"frequency_cm-1": 358, "symmetry": "Bu (⊥ b)", "relative_intensity": 3, "raman_active": false, "kinetic_energy": "O 95%"}, {"frequency_cm-1": 379, "symmetry": "Au (∥ b)", "relative_intensity": 2, "raman_active": false, "kinetic_energy": "O 76%, W 22%", "motion": "bends SiO₄ groups"}, {"frequency_cm-1": 400, "symmetry": "Ag", "relative_intensity": null, "raman_active": true, "kinetic_energy": "O 88%", "motion": "bends SiO₄ groups"}, {"frequency_cm-1": 419, "symmetry": "Bg", "relative_intensity": null, "raman_active": true, "kinetic_energy": "O 98%"}, {"frequency_cm-1": 437, "symmetry": "Au (∥ b)", "relative_intensity": 18, "raman_active": false, "kinetic_energy": "O 65%, W 35%"}, {"frequency_cm-1": 449, "symmetry": "Bg", "relative_intensity": null, "raman_active": true, "kinetic_energy": "O 100%"}, {"frequency_cm-1": 451, "symmetry": "Au (∥ b)", "relative_intensity": 6, "raman_active": false, "kinetic_energy": "O 95%"}, {"frequency_cm-1": 494, "symmetry": "Bu (⊥ b)", "relative_intensity": 81, "raman_active": false, "kinetic_energy": "O 79%, Si 18%", "motion": "stretches W–O"}, {"frequency_cm-1": 509, "symmetry": "Ag", "relative_intensity": null, "raman_active": true, "kinetic_energy": "O 100%"}, {"frequency_cm-1": 537, "symmetry": "Bg", "relative_intensity": null, "raman_active": true, "kinetic_energy": "Si 59%, O 41%"}, {"frequency_cm-1": 550, "symmetry": "Bu (⊥ b)", "relative_intensity": 3, "raman_active": false, "kinetic_energy": "O 45%, Si 43%"}, {"frequency_cm-1": 577, "symmetry": "Ag", "relative_intensity": null, "raman_active": true, "kinetic_energy": "O 63%, Si 37%", "motion": "bends SiO₄ groups"}, {"frequency_cm-1": 600, "symmetry": "Au (∥ b)", "relative_intensity": 0, "raman_active": false, "kinetic_energy": "O 59%, Si 32%", "motion": "bends SiO₄ groups"}, {"frequency_cm-1": 604, "symmetry": "Bu (⊥ b)", "relative_intensity": 4, "raman_active": false, "kinetic_energy": "O 68%, Si 25%", "motion": "bends SiO₄ groups"}, {"frequency_cm-1": 619, "symmetry": "Bg", "relative_intensity": null, "raman_active": true, "kinetic_energy": "O 59%, Si 41%", "motion": "bends SiO₄ groups"}, {"frequency_cm-1": 775, "symmetry": "Bg", "relative_intensity": null, "raman_active": true, "kinetic_energy": "O 88%", "motion": "stretches W–O"}, {"frequency_cm-1": 848, "symmetry": "Bu (⊥ b)", "relative_intensity": 34, "raman_active": false, "kinetic_energy": "O 71%, Si 29%", "motion": "stretches Si–O antisymmetrically"}, {"frequency_cm-1": 874, "symmetry": "Au (∥ b)", "relative_intensity": 78, "raman_active": false, "kinetic_energy": "O 66%, Si 34%", "motion": "stretches Si–O antisymmetrically"}, {"frequency_cm-1": 908, "symmetry": "Bg", "relative_intensity": null, "raman_active": true, "kinetic_energy": "O 75%, Si 25%", "motion": "stretches Si–O antisymmetrically"}, {"frequency_cm-1": 918, "symmetry": "Bu (⊥ b)", "relative_intensity": 100, "raman_active": false, "kinetic_energy": "O 66%, Si 33%", "motion": "stretches Si–O antisymmetrically"}, {"frequency_cm-1": 920, "symmetry": "Ag", "relative_intensity": null, "raman_active": true, "kinetic_energy": "O 71%, Si 29%", "motion": "stretches Si–O antisymmetrically"}, {"frequency_cm-1": 994, "symmetry": "Au (∥ b)", "relative_intensity": 2, "raman_active": false, "kinetic_energy": "O 98%", "motion": "stretches Si–O symmetrically"}, {"frequency_cm-1": 1056, "symmetry": "Ag", "relative_intensity": null, "raman_active": true, "kinetic_energy": "O 100%", "motion": "stretches Si–O symmetrically"}, {"frequency_cm-1": 1108, "symmetry": "Bg", "relative_intensity": null, "raman_active": true, "kinetic_energy": "O 83%, Si 17%", "motion": "stretches Si–O antisymmetrically"}]}}, "structure": {"cell": {"a": 7.431, "b": 7.417, "c": 7.341, "beta": 119.5}, "sites": [["W", "4a", 0, 0, 0], ["Si", "4e", 0, 0.3775, 0.25], ["O", "4e", 0, 0.9345, 0.25], ["O", "8f", -0.001, 0.2457, 0.072], ["O", "8f", 0.2054, 0.5005, 0.3517]], "relaxed_in": "r²SCAN", "starting_structure": "a calculated one from the Alexandria database"}, "ground_state": {"method": "r²SCAN", "program": "dft", "energy_above_hull_meV_per_atom": 62, "magnetic_order": "none"}, "notes_on_the_results": {"notes": ["The second strongest line, at 205i cm⁻¹, is 99% as strong as the strongest, so a small error could make them change places. No line or strength counts as a value, since the structure is unstable.", "The Born charges, as means over directions and each element's atoms, are 8.46 for W, 4.60 for Si and −2.61 for O. A line's dipole needn't follow from the mean Born charges, since their principal values run from 5.62 to 12.18 for W, from 3.48 to 5.51 for Si and from −8.28 to −0.78 for O.", "An imaginary frequency means that in r²SCAN the crystal would distort along that vibration. Moving the atoms along the vibration at 205i cm⁻¹ would lower the space group to Cc."]}, "run_times": {"this_property": ["r²SCAN DFPT Γ-point phonons, permittivity and Born charges with their ground state (14 atoms, 100 k-points, further k-points of its own for the field's response): 5 s on one H100 GPU."]}}